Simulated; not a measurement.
{"formula": "C18H14N4O2", "space_group": "P-1", "property": "effective masses", "method": {"name": "r²SCAN+rVV10 without spin–orbit coupling or phonons, as the bare bands' conductivity masses, averaged over each edge's carriers at 300 K", "program": "The DFT code and BoltzTraP2 26.3.1"}, "notes": ["A carrier's mass is the harmonic mean over directions.", "The distance to the next band is the least at one k-point, among the states within 0.1 eV of the edge.", "Values are capped at 50 mₑ. A heavier mass is only rough, and the interpolation's noise can make it far too light.", "Coordinates of k are in the reciprocal axes of the conventional cell.", "The remaining notes are on the crystal's structure and ground state.", "In a crystal of molecules, the gap in r²SCAN+rVV10 was typically 35 to 45% narrower than by G₀W₀ in our tests."], "caution": "Some of these results are doubtful; see the notes after them.", "values": {"electron_mass_mₑ": 1.3, "electron_masses_by_direction_mₑ": {"at 5° from [01−1]": 0.62, "at 2° from the normal to the bc plane": 2.3, "at 21° from [011]": 5.1}, "electron_density_of_states_mass_mₑ": 1.9, "effective_density_of_conduction_states_at_300_K_per_cm3": 6.5e+19, "conduction_bottom_at": "zone-boundary point k = (0.5, 0, −0.5)", "distance_to_the_next_conduction_band_eV": 0.41, "hole_mass_mₑ": 8.8, "hole_masses_by_direction_mₑ": {"along a": 3.2, "at 27° from [01−1]": 43, "at 2° from [111]": "over 50"}, "hole_density_of_states_mass_mₑ": 9.8, "effective_density_of_valence_states_at_300_K_per_cm3": 7.7e+20, "valence_top_at": "zone-boundary point k = (0, 0, 0.5)", "distance_to_the_next_valence_band_eV": 0.54}, "structure": {"cell": {"a": 5.165, "b": 6.779, "c": 10.759, "alpha": 96.97, "beta": 103.27, "gamma": 107.8}, "sites": [["C", "2i", 0.0214, 0.1526, 0.4226], ["C", "2i", 0.0571, 0.6817, 0.2342], ["C", "2i", 0.0654, 0.8403, 0.1635], ["C", "2i", 0.2121, 0.551, 0.2141], ["C", "2i", 0.2279, 0.8633, 0.0761], ["C", "2i", 0.2418, 0.9941, 0.5851], ["C", "2i", 0.2455, 0.3891, 0.2918], ["C", "2i", 0.2643, 0.1455, 0.5086], ["C", "2i", 0.3598, 0.5814, 0.1203], ["H", "2i", 0.0491, 0.0532, 0.8226], ["H", "2i", 0.0614, 0.3345, 0.694], ["H", "2i", 0.1538, 0.6661, 0.6868], ["H", "2i", 0.2516, 0.9932, 0.0246], ["H", "2i", 0.4305, 0.988, 0.6514], ["H", "2i", 0.4698, 0.2568, 0.5151], ["H", "2i", 0.4735, 0.4759, 0.1002], ["O", "2i", 0.4595, 0.339, 0.308], ["N", "2i", 0.0297, 0.304, 0.3434], ["N", "2i", 0.3692, 0.7338, 0.0524]], "relaxed_in": "r²SCAN+rVV10", "starting_structure": "a measured one from the Crystallography Open Database"}, "ground_state": {"method": "r²SCAN+rVV10", "program": "dft", "energy_above_hull_meV_per_atom": 203, "magnetic_order": "none"}, "notes_on_the_results": {"notes": ["Holes, whose edge lies at the zone-boundary point k = (0, 0, 0.5): 3.21 mₑ along a, 42.8 at 27° from [01−1] and 130 at 2° from [111], with a harmonic mean of 8.76. Their density-of-states mass, with all bands and valleys, is 9.80 mₑ. At the edge's own wavevector, the next band lies 0.64 eV lower. Among the states within 0.1 eV of the edge, that vertical distance falls to about 0.54 eV.", "The remaining notes are on the crystal's structure and ground state.", "Its volume ends 7% smaller than in the measured structure from which it began. The calculation leaves out thermal and zero-point expansion."], "on_the_method": {"known_error": "We have no test on crystals of molecules or on bands as narrow as its holes', whose masses depend strongly on the functional, and whose real carriers often hop as small polarons."}}, "run_times": {"this_property": ["r²SCAN+rVV10 single point with band energies, 5 runs (38 atoms, 32 k-points): from 16 s (bands at 82 k-points) to 66 s (bands at 300 k-points) on 16 vCPUs (Intel Xeon), summing to 3.2 min.", "BoltzTraP2, band interpolation and Boltzmann transport (38 atoms, 3 bands, 604 irreducible k-points): 5 s on 4 vCPUs (AMD EPYC).", "Together these used 52 vCPU-minutes."]}}